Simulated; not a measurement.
{"formula": "Zr2Mn3Al", "space_group": "P6_3/mmc", "property": "orbital make-up of the electronic states", "method": {"name": "r²SCAN, with Löwdin's projections of the states", "program": "our DFT code", "known_error": "In our tests on 61 crystals, our DFT code and VASP agreed within 0.05 eV on a centre and 1 point on a share nine times in ten, but another choice of orbitals often changes a share by 10 to 60% of itself, and typically moves a centre by 0.1 eV, or by 0.3 for an early metal's d and 0.7 for a metal's p."}, "notes": ["Our DFT code projects the states on free atoms' orbitals, made orthogonal by Löwdin's method, and our own script averages over energy, so counts and shares are approximate.", "A shell's centre is the mean energy of the middle 80% of its filled states, over all its element's atoms, and its marks are the means around their 10% and 90% points. Its count includes its share of the bonds, so a formally empty shell has one too.", "Energies are from the Fermi level, and states are counted down to −12 eV, or −17 for Zr 4d and Al 3p. A shell may have gaps between its marks, so its centre is a mean and needn't be a level. Weight in a distant band can pull a mark far out, and the centre too.", "Densities of states are of both spins, and are converged to about 5%, except beside narrow peaks and in dips. Those at the Fermi level are averaged over about 0.1 eV, so beside a steep edge they take in its tail.", "The rest of the states lies in shells that aren't named, such as most elements' outer s, or in no orbital, as between the atoms. Most metals' empty p shells aren't projected on, so their neighbours' counts and shares take in part of that weight.", "The remaining notes are on the crystal's structure and ground state.", "A non-collinear magnetic order, of which none was calculated, may be lower.", "r²SCAN can give a metal moments that are too large, or that the real one lacks, and can choose the wrong order.", "r²SCAN's large moments on Mn made several metals' volumes over 5% too large in our tests."], "caution": "The crystal's structure or ground state is in some doubt; see the notes after the results.", "structure": {"cell": {"a": 5.249, "c": 8.503}, "sites": [["Zr", "4f", "1/3", "2/3", 0.0672], ["Mn", "6h", 0.8287, 0.6574, 0.25], ["Al", "2a", 0, 0, 0]], "relaxed_in": "r²SCAN", "starting_structure": "a calculated one from the Open Quantum Materials Database"}, "values": {"filled_shells": {"Zr 4d": {"electrons_per_atom": 3.2, "centre_eV": -1.58, "lower_mark_eV": -4.1, "upper_mark_eV": -0.2}, "Mn 3d": {"electrons_per_atom": 5.6, "centre_eV": -2.82, "lower_mark_eV": -3.9, "upper_mark_eV": -0.9}, "Al 3p": {"electrons_per_atom": 2.7, "centre_eV": -2.64, "lower_mark_eV": -5.0, "upper_mark_eV": -0.6}}, "states_at_the_fermi_level_per_eV_per_atom": 0.72, "mean_states_per_eV_per_atom_in_ranges_from_the_fermi_level": {"−1.5 to 0 eV": 0.96, "−0.3 to 0 eV": 0.94, "0 to 0.3 eV": 0.65, "0 to 1.5 eV": 0.99}, "shares_at_the_fermi_level_percent": {"Zr 4d": 44, "Mn 3d": 33, "Al 3p": 6, "the rest": 17}, "states_at_the_fermi_level_per_eV_per_atom_of_its_element": {"Zr 4d": 0.95, "Mn 3d": 0.48, "Al 3p": 0.25}}, "ground_state": {"method": "r²SCAN", "program": "our DFT code", "energy_above_hull_meV_per_atom": 17, "magnetic_order": "antiferromagnetic", "kind_of_order_is_decided_in_this_method": false}, "notes_on_the_results": {"notes": ["Within 1.5 eV of the Fermi level the density of states, per eV and atom and averaged over about 0.1 eV, is highest (1.39) at +0.95 eV. Within 1.5 eV of the Fermi level it is lowest (0.52) at −1.20 eV.", "The remaining notes are on the crystal's structure and ground state.", "The magnetic order is undecided, since the lowest states are too close to rank with confidence.", "In its magnetic order, a distortion strains the crystal by up to 1.9% and shifts atoms by up to 0.03 Å, which is averaged out in the structure that is given."]}, "run_times": {"this_property": ["Our DFT code, r²SCAN single point with density of states (12 atoms, 256 k-points, 1,568-point k-mesh for the density of states, spin-polarised): 2.0 min on 16 vCPUs (AMD EPYC)."]}}